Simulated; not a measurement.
{"material": "amorphous Al₆₀Zr₄₀ oxide", "family": "amorphous high-κ oxides", "design": {"base": "Al", "second": "Zr", "second_percent": 40, "third": null, "third_percent": 0, "fourth": null, "fourth_percent": 0, "nitrogen": 0}, "nominal_atomic_percent": {"Al": 22.22, "O": 62.96, "Zr": 14.81}, "method": "One cell of this glass, which learned potentials quenched from the melt and DFT then relaxed. One cell's values scatter about the glass's. Springs kept the hot anions from pairing. So fast a quench leaves more disorder than a real glass has, and the composition may really crystallise or unmix. VASP then calculated the cells in r²SCAN+rVV10 at one k-point, without spin. A cell counts as relaxed if no force is over 0.15 eV/Å. A learned potential proposes how the ions follow a strain or a field, and directions in which it slides are pinned. That can leave one cell's modulus a fifth too high. The moduli are Voigt's averages, an upper bound. Neighbours are counted within 1.32 times the cation's usual distance to its three nearest anions, and their means are over the cations. The mean bond length averages each kind of bond's median. The formation energy is from the elements' crystals and molecules, whose runs had their own cutoff and k-meshes, with no correction. The electrons' responses are plain r²SCAN's. The spectrum is of independent electrons on a finer mesh, with the empty bands raised by HSE06's shift. Tauc's line is fitted where α is 30,000 to 200,000 per cm, and no gap is given where it ends well below the cells' lowest transitions. The index is at 633 nm, from ε∞ in a finite field, with that spectrum's dispersion.", "check_against_measurements": {"summary": "Against measurements on dense films and bulk glasses of oxides and oxynitrides, this method's mean error, and its root-mean-square error in a change, were: density 1% low and 5% (45 cases); Young's modulus 18% low and 21% (29 cases); index 1% high and 3% (34 cases); dielectric constant κ 3% low and 37% (76 cases); Tauc gap 13% low and 23% (31 cases, and 1 with no value). Over amorphous materials of all sorts, they were 1% high and 2% for 50 bond lengths, and 1% high and 13% for 53 coordination numbers. No formation energy or thermal conductivity was compared.", "properties": {"density": {"bar": "met", "least_change_taken_as_resolved": "12%"}, "Young's modulus": {"bar": "missed, with an error in a change of 21% (23% among films), against a bar of 11% and 64% for predicting no change", "least_change_taken_as_resolved": "26%"}, "refractive index": {"bar": "missed, with an error in a change of 4.1% among films, against a bar of 3.5% and 19% for predicting no change", "least_change_taken_as_resolved": "7%"}, "dielectric constant κ": {"bar": "missed, with an error in a change of 37% (45% among films), against a bar of 15% and 90% for predicting no change", "least_change_taken_as_resolved": "57%"}, "Tauc gap": {"bar": "missed, with an error in a change of 23%, against a bar of 9% and 39% for predicting no change", "least_change_taken_as_resolved": "26%"}, "mean bond length": {"bar": "missed, with an error in a change of 2.7% among films, against a bar of 2% and 22% for predicting no change", "least_change_taken_as_resolved": "4%"}, "mean coordination number": {"bar": "missed, with an error in a change of 13% (15% among films), against a bar of 10% and 69% for predicting no change", "least_change_taken_as_resolved": "17%"}}}, "known_limit": "In the comparison with measurements, five of nine films with much La or Zr had a calculated κ of 1.6 to 1.8 times the measured one, though two of LaLuO₃ had a third too little. So a rise in κ that comes from adding either may not be real.", "atoms_in_the_cell": {"Al": 22, "O": 63, "Zr": 15}, "density_g_per_cm3": 4.15, "youngs_modulus_gpa": 144.303, "mean_coordination": 5.297, "mean_bond_length_angstrom": 1.963, "formation_energy_ev_per_atom": -3.4, "bulk_modulus_gpa": 132.44, "shear_modulus_gpa": 54.727, "failures": [], "structure_from_the_learned_potential": {"cubic_cell_side_angstrom": 10.593, "positions_angstrom": {"Al": [[0.156, 2.796, 2.299], [9.288, 2.644, 6.774], [5.29, 4.377, 1.236], [4.798, 0.596, 10.083], [1.163, 7.012, 5.228], [4.311, 3.164, 5.115], [7.711, 7.983, 9.657], [7.961, 6.634, 2.053], [0.16, 8.427, 2.937], [1.18, 3.5, 4.632], [6.63, 7.677, 6.535], [7.234, 5.038, 6.48], [6.31, 2.431, 8.009], [3.514, 2.627, 7.974], [2.775, 2.091, 1.185], [3.431, 8.503, 9.443], [3.016, 9.902, 1.738], [5.51, 6.085, 9.143], [5.628, 5.701, 3.991], [5.921, 9.765, 7.849], [8.662, 7.409, 4.839], [9.597, 7.421, 7.579]], "O": [[9.151, 7.019, 9.241], [3.423, 8.484, 0.633], [6.194, 5.833, 2.26], [2.0, 9.004, 8.652], [8.332, 5.43, 0.764], [8.17, 9.524, 10.314], [0.729, 10.487, 5.774], [9.447, 0.974, 7.364], [6.787, 0.665, 7.868], [9.043, 3.137, 2.63], [9.813, 7.529, 1.565], [4.63, 9.571, 2.627], [2.515, 3.246, 10.365], [2.608, 7.915, 5.589], [8.806, 1.266, 0.669], [0.011, 0.523, 9.523], [10.284, 3.365, 8.27], [3.653, 10.516, 5.097], [4.136, 7.112, 3.289], [1.27, 7.027, 3.386], [6.794, 4.532, 4.843], [0.513, 1.953, 3.855], [10.279, 8.125, 4.797], [6.262, 7.222, 10.291], [5.325, 4.594, 10.023], [9.8, 9.142, 7.399], [1.027, 1.78, 1.174], [7.813, 8.861, 5.444], [6.62, 3.238, 1.873], [2.791, 4.255, 7.999], [5.255, 8.859, 6.571], [0.953, 5.622, 9.195], [1.344, 4.018, 2.89], [6.065, 0.493, 0.695], [4.899, 2.942, 6.812], [5.944, 7.064, 5.021], [6.179, 6.012, 7.523], [8.496, 6.282, 3.625], [10.271, 3.808, 0.432], [0.387, 6.65, 6.861], [7.118, 8.279, 1.966], [7.182, 0.779, 3.079], [7.666, 3.453, 7.098], [10.439, 3.629, 5.845], [4.197, 4.648, 4.109], [1.68, 5.213, 5.231], [4.271, 2.922, 1.599], [3.285, 0.529, 0.362], [5.495, 2.222, 4.214], [1.556, 5.919, 0.991], [1.6, 9.585, 2.783], [7.168, 8.506, 8.074], [2.632, 2.576, 5.206], [4.743, 9.7, 9.127], [4.806, 1.98, 9.027], [9.493, 9.837, 3.172], [8.58, 1.671, 5.233], [3.941, 5.626, 1.242], [8.35, 6.555, 6.438], [7.545, 2.509, 9.439], [3.869, 6.808, 9.104], [3.131, 1.052, 2.673], [2.058, 1.576, 8.151]], "Zr": [[0.927, 10.369, 7.842], [0.745, 2.405, 9.759], [8.518, 0.636, 9.267], [5.127, 7.692, 1.614], [5.232, 1.216, 2.454], [0.978, 4.758, 7.262], [1.978, 0.594, 4.319], [4.202, 8.625, 4.837], [8.092, 10.18, 1.777], [10.276, 5.985, 0.217], [2.566, 5.655, 2.872], [8.209, 3.307, 0.645], [7.529, 2.745, 3.928], [2.801, 5.251, 10.05], [9.294, 10.265, 5.516]]}}, "structure_relaxed_by_dft": {"cubic_cell_side_angstrom": 10.592, "positions_angstrom": {"Al": [[0.15, 2.785, 2.298], [9.29, 2.65, 6.772], [5.291, 4.37, 1.238], [4.793, 0.592, 10.087], [1.163, 7.013, 5.223], [4.311, 3.161, 5.114], [7.703, 7.989, 9.657], [7.975, 6.643, 2.063], [0.157, 8.43, 2.941], [1.176, 3.5, 4.625], [6.632, 7.683, 6.532], [7.232, 5.04, 6.484], [6.314, 2.438, 8.02], [3.518, 2.62, 7.979], [2.774, 2.09, 1.185], [3.442, 8.495, 9.445], [3.009, 9.897, 1.735], [5.516, 6.08, 9.147], [5.619, 5.7, 3.995], [5.92, 9.774, 7.842], [8.673, 7.402, 4.843], [9.597, 7.42, 7.584]], "O": [[9.142, 7.022, 9.243], [3.427, 8.479, 0.635], [6.192, 5.839, 2.268], [2.006, 8.997, 8.661], [8.331, 5.44, 0.773], [8.175, 9.523, 10.317], [0.73, 10.491, 5.778], [9.444, 0.975, 7.356], [6.788, 0.672, 7.872], [9.042, 3.134, 2.62], [9.798, 7.536, 1.576], [4.626, 9.567, 2.63], [2.529, 3.244, 10.368], [2.603, 7.924, 5.587], [8.806, 1.268, 0.672], [0.008, 0.537, 9.516], [10.293, 3.359, 8.25], [3.664, 10.524, 5.086], [4.132, 7.103, 3.291], [1.266, 7.024, 3.378], [6.781, 4.532, 4.849], [0.508, 1.951, 3.855], [10.285, 8.123, 4.798], [6.252, 7.231, 10.293], [5.36, 4.586, 10.025], [9.802, 9.143, 7.411], [1.022, 1.785, 1.16], [7.814, 8.852, 5.445], [6.622, 3.253, 1.885], [2.793, 4.245, 8.004], [5.257, 8.872, 6.562], [0.947, 5.62, 9.187], [1.346, 4.009, 2.88], [6.057, 0.491, 0.7], [4.897, 2.946, 6.814], [5.936, 7.064, 5.023], [6.182, 6.02, 7.526], [8.511, 6.267, 3.632], [10.262, 3.81, 0.41], [0.383, 6.652, 6.855], [7.119, 8.278, 1.979], [7.188, 0.794, 3.076], [7.665, 3.455, 7.107], [10.433, 3.638, 5.83], [4.196, 4.638, 4.101], [1.681, 5.212, 5.226], [4.275, 2.913, 1.609], [3.274, 0.525, 0.355], [5.493, 2.216, 4.219], [1.553, 5.917, 0.986], [1.595, 9.581, 2.782], [7.163, 8.511, 8.073], [2.628, 2.574, 5.2], [4.745, 9.696, 9.128], [4.807, 1.977, 9.033], [9.494, 9.837, 3.176], [8.58, 1.678, 5.229], [3.945, 5.62, 1.233], [8.351, 6.556, 6.444], [7.551, 2.505, 9.443], [3.874, 6.799, 9.102], [3.118, 1.047, 2.665], [2.066, 1.567, 8.146]], "Zr": [[0.929, 10.36, 7.845], [0.75, 2.412, 9.75], [8.517, 0.635, 9.268], [5.136, 7.687, 1.618], [5.228, 1.206, 2.467], [0.984, 4.76, 7.249], [1.978, 0.597, 4.325], [4.206, 8.621, 4.831], [8.101, 10.185, 1.778], [10.273, 5.993, 0.216], [2.565, 5.653, 2.862], [8.204, 3.315, 0.643], [7.529, 2.75, 3.928], [2.794, 5.249, 10.041], [9.285, 10.277, 5.529]]}}, "run_times": ["melt and quench on the learned potential PET-MAD-S 1.6 (with VASP's single points, to correct its pressure), 6 runs (97 to 100 atoms): 4,311 to 6,505 s each on 4 vCPUs (AMD EPYC).", "r²SCAN+rVV10 relaxation in VASP, 6 runs (97 to 100 atoms): 360 to 497 s each on 16 vCPUs (AMD EPYC).", "r²SCAN response to a field in VASP, 4 runs (97 to 100 atoms): 655 to 1,665 s each on 16 vCPUs (AMD EPYC, Intel Xeon).", "r²SCAN+rVV10 force constants in VASP, 4 runs (97 to 100 atoms): 388 to 711 s each on 16 vCPUs (AMD EPYC).", "r²SCAN+rVV10 elastic constants in VASP, 6 runs (97 to 100 atoms): 600 to 1,124 s each on 16 vCPUs (AMD EPYC, Intel Xeon).", "HSE06 levels in VASP, 4 runs (97 to 100 atoms): 136 to 235 s each on 16 vCPUs (AMD EPYC).", "r²SCAN optical spectrum in VASP, 4 runs (97 to 100 atoms): 742 to 941 s each on 16 vCPUs (AMD EPYC, Intel Xeon)."]}